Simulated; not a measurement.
{"formula": "C4H7O2N", "space_group": "P2_1", "property": "orbital make-up of the electronic states", "method": {"name": "r²SCAN+rVV10, with Löwdin's projections of the states", "program": "our DFT code", "known_error": "In our tests on 61 crystals, our DFT code and VASP agreed within 0.05 eV on a centre and 1 point on a share nine times in ten, but another choice of orbitals often changes a share by 10 to 60% of itself, and typically moves a centre by 0.1 eV, or by 0.3 for an early metal's d and 0.7 for a metal's p."}, "notes": ["Our DFT code projects the states on free atoms' orbitals, made orthogonal by Löwdin's method, and our own script averages over energy, so counts and shares are approximate.", "A shell's centre is the mean energy of the middle 80% of its filled states, over all its element's atoms, and its marks are the means around their 10% and 90% points. Its count includes its share of the bonds, so a formally empty shell has one too.", "What a shell has below the lowest energy that is counted, as in the 2s bands of N, O and F, is left out, so its count can be short.", "Energies are from the valence-band top, and states are counted down to −12 eV. A shell may have gaps between its marks, so its centre is a mean and needn't be a level. Weight in a distant band can pull a mark far out, and the centre too.", "The shares of the highest filled and the lowest empty state are means over any states that are degenerate with them. Those within 0.3 eV can differ, since a flatter band nearby can outweigh that state.", "The rest of the states lies in shells that aren't named, such as most elements' outer s, or in no orbital, as between the atoms.", "The remaining notes are on the crystal's structure and ground state.", "In a crystal of molecules, the gap in r²SCAN+rVV10 was typically 35 to 45% narrower than by G₀W₀ in our tests."], "values": {"filled_shells": {"C 2p": {"electrons_per_atom": 2.6, "centre_eV": -4.67, "lower_mark_eV": -8.5, "upper_mark_eV": -2.0}, "H 1s": {"electrons_per_atom": 0.6, "centre_eV": -5.45, "lower_mark_eV": -9.1, "upper_mark_eV": -2.4}, "O 2p": {"electrons_per_atom": 4.7, "centre_eV": -2.39, "lower_mark_eV": -6.3, "upper_mark_eV": -0.2}, "N 2p": {"electrons_per_atom": 3.5, "centre_eV": -6.07, "lower_mark_eV": -9.2, "upper_mark_eV": -2.3}}, "shares_within_0.3_eV_of_the_valence_band_top_percent": {"O 2p": 84, "C 2p": 9, "N 2p": 3, "H 1s": 2, "the rest": 3}, "shares_within_0.3_eV_of_the_conduction_band_bottom_percent": {"C 2p": 47, "O 2p": 24, "H 1s": 13, "N 2p": 1, "the rest": 15}, "shares_of_the_highest_filled_state_percent": {"O 2p": 68, "C 2p": 15, "N 2p": 8, "H 1s": 5, "the rest": 3}, "shares_of_the_lowest_empty_state_percent": {"C 2p": 47, "O 2p": 22, "H 1s": 11, "N 2p": 2, "the rest": 18}}, "structure": {"cell": {"a": 5.675, "b": 7.005, "c": 6.438, "beta": 117.05}, "sites": [["C", "2a", 0.1578, 0.0244, 0.2355], ["C", "2a", 0.1152, 0.3807, 0.6701], ["C", "2a", 0.1412, 0.5415, 0.8432], ["C", "2a", 0.3301, 0.5, 0.096], ["H", "2a", 0.1514, 0.4191, 0.5231], ["H", "2a", 0.2025, 0.679, 0.8038], ["H", "2a", 0.2779, 0.1466, 0.3287], ["H", "2a", 0.2281, 0.736, 0.3577], ["H", "2a", 0.2133, 0.9759, 0.1028], ["H", "2a", 0.2168, 0.2484, 0.7511], ["H", "2a", 0.2959, 0.8992, 0.581], ["O", "2a", 0.2542, 0.527, 0.2497], ["O", "2a", 0.4428, 0.9426, 0.8638], ["N", "2a", 0.1776, 0.8669, 0.4029]], "relaxed_in": "r²SCAN+rVV10", "starting_structure": "a measured one from the Crystallography Open Database"}, "ground_state": {"method": "r²SCAN+rVV10", "program": "our DFT code", "energy_above_hull_meV_per_atom": 192, "magnetic_order": "none"}, "notes_on_the_results": {"notes": ["The remaining notes are on the crystal's structure and ground state.", "Its volume ends 7% smaller and its cell's b ends 11% shorter than in the measured structure from which it began. The calculation leaves out thermal and zero-point expansion."]}, "run_times": {"this_property": ["Our DFT code, r²SCAN+rVV10 single point with density of states (28 atoms, 100 k-points, 880-point k-mesh for the density of states): 32 s on 16 vCPUs (AMD EPYC)."]}}